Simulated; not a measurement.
{"formula": "PdAl", "space_group": "P2_13", "property": "plasma frequency and Fermi velocity", "method": {"name": "r²SCAN", "program": "Our DFT code and BoltzTraP2 26.3.1", "known_error": "In our tests on 28 metals, its plasma frequencies missed the measured ones by 13% in the median and were mostly too high, most of all in the magnets Fe and FeSn, at 1.7 and 2.6 times the measured."}, "notes": ["BoltzTraP2 interpolated the bands from 121 irreducible k-points. The sums over the Fermi surface are at 300 K, without spin–orbit coupling. The plasma frequency is Drude's, unscreened. All electrons are taken to have one mean free path λ, which isn't calculated. Correlations that make electrons heavier are left out."], "caution": "The crystal's structure or ground state is in some doubt; see the notes after the results.", "structure": {"cell": {"a": 4.865}, "sites": [["Pd", "4a", 0.1023, 0.1023, 0.1023], ["Al", "4a", 0.4056, 0.4056, 0.4056]], "relaxed_in": "r²SCAN", "starting_structure": "a calculated one from the Materials Project"}, "values": {"plasma_frequency_eV": 4.18, "rms_fermi_velocity_1e5_m_per_s": 6.18, "resistivity_times_mean_free_path_1e-16_ohm_m2": 18.5}, "ground_state": {"method": "r²SCAN", "program": "our DFT code", "energy_above_hull_meV_per_atom": 0, "magnetic_order": "none"}, "notes_on_the_results": {"notes": ["The remaining notes are on the crystal's structure and ground state.", "Only estimates put some other structures of this formula higher, so one may still be lower. They rest partly on a stored DFT result in VASP's r²SCAN+rVV10, shifted by a fit to the scale of our DFT code's r²SCAN, and partly on a structure that a learned potential relaxed, and DFT didn't."]}, "run_times": {"this_property": ["Our DFT code, r²SCAN single point with band energies, 2 runs (8 atoms, 432 k-points): 7 s (bands at 48 k-points) and 10 s (bands at 121 k-points) on 4 vCPUs (AMD EPYC).", "Our DFT code, r²SCAN single point with band energies (8 atoms, 432 k-points, bands at 320 k-points): 12 s on 16 vCPUs (AMD EPYC).", "BoltzTraP2, band interpolation and Boltzmann transport, 2 runs (8 atoms, 4 bands): 8 s (48 irreducible k-points) and 8 s (121 irreducible k-points) on 4 vCPUs (AMD EPYC).", "Together these used 5.4 vCPU-minutes."]}}